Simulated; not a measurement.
{"formula": "Mg2ScTaO6", "space_group": "R3", "property": "surface energy and band edges", "of": {"face": "(1 0 -1 4)", "terminations": ["O, with 2 O at 0.74 Å beneath it as cut", "O, with 2 O at 0.85 Å beneath it as cut"]}, "method": {"name": "r²SCAN on a slab", "program": "dft"}, "notes": ["The cut parts a slightly buckled plane of atoms, and a face that ends in the whole plane can have very different values.", "The cut breaks 10.1 Mg–O (2.07 to 2.20 Å), 7.6 Sc–O (2.03 to 2.22 Å) and 2.5 Ta–O (2.06 Å) bonds per nm², for the two new faces together.", "The slab's two sides differ, so its energy and stress are their means, and any pair of numbers is in the order of the terminations.", "The slab is bare and stoichiometric. A learned potential (PET-OMat) chose its cut.", "The values leave out spin–orbit coupling.", "The remaining notes are on the crystal's structure and ground state.", "In a wide-gap oxide of Ti, V, Nb, Ta, Mo or W, the gap in r²SCAN is typically 0 to 15% below the measured edge of absorption, by our tests.", "With spin–orbit coupling a gap in r²SCAN is usually too narrow, so it needn't be nearer the real one than the gap without."], "caution": "Some of these results are doubtful; see the notes after them.", "values": {"mean_surface_energy_J_per_m2": null, "ionisation_energy_eV": null, "electron_affinity_eV": null}, "structure": {"cell": {"a": 5.201, "c": 14.052}, "sites": [["Mg", "3a", 0, 0, 0], ["Mg", "3a", 0, 0, 0.499], ["Sc", "3a", 0, 0, 0.7123], ["Ta", "3a", 0, 0, 0.2074], ["O", "9b", 0.0327, 0.3444, 0.2715], ["O", "9b", 0.0408, 0.6709, 0.7756]], "relaxed_in": "r²SCAN", "starting_structure": "a calculated one from the Alexandria database", "slab": {"atoms": 60, "thickness_A": 16.6, "surface_cell": {"a": 5.2, "b": 7.62, "gamma": 90.0}}}, "ground_state": {"method": "r²SCAN", "program": "dft", "energy_above_hull_meV_per_atom": 15, "magnetic_order": "none"}, "notes_on_the_results": {"notes": ["Those differ slightly, which adds to the error of any difference between the runs, and can by itself fail a check.", "As cut, the slab has an electric field inside, from a polar cut or from charge that passes between its sides, and it wasn't relaxed. Another termination of this face needn't have one. Such a field tilts a slab's levels, and makes its energy depend on its thickness. So its figures are unreliable, and none is given as a value."], "on_the_method": {"known_error": "None applies, since it gives no value."}}, "run_times": {"this_property": ["The learned potential PET-OMat, first guess at the structure, which DFT may not use (10 atoms): 10 s on 4 vCPUs (AMD EPYC).", "The learned potential PET-OMat, screening and relaxations of candidate slabs, 6 runs (at most 128 atoms): from 1.7 min (1 face) to 9.6 min (14 faces) on 16 vCPUs (AMD EPYC), summing to 22 min.", "r²SCAN single point, 2 runs (50 atoms, cell with vacuum): 34 s (16 k-points) and 1.8 min (121 k-points) on 16 vCPUs (AMD EPYC).", "r²SCAN single point, 8 runs: from 9 s (10 atoms, 96 k-points) to 40 s (40 atoms, 6 k-points, cell with vacuum) on 4 vCPUs (Intel Xeon), summing to 2.2 min.", "r²SCAN single point, 19 runs: from 15 s (40 atoms, 12 k-points, cell with vacuum) to 5.9 min (100 atoms, 64 k-points, cell with vacuum) on 16 vCPUs, summing to 26 min.", "r²SCAN relaxation in a fixed cell, 2 runs (9 k-points, cell with vacuum): 17 s (40 atoms, 5 steps) and 41 s (60 atoms, 7 steps) on 16 vCPUs (AMD EPYC).", "r²SCAN single point with band energies (60 atoms, 12 k-points, bands at 29 k-points, cell with vacuum): 69 s on 16 vCPUs (Intel Xeon).", "r²SCAN single point with band energies (10 atoms, 4×4×4 k-mesh, bands at 1 k-point): 6 s on 4 vCPUs (Intel Xeon).", "HSE06 single point with band energies (10 atoms, 4×4×4 k-mesh, bands at 5 k-points): 14 s on 16 vCPUs (AMD EPYC).", "HSE06 single point (40 atoms, 6 k-points, cell with vacuum): 50 s on 16 vCPUs (AMD EPYC).", "Together these used 15 vCPU-hours.", "These runs were for 8 cuts of its faces together."]}}